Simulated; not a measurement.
{"property": "migration barrier of a dopant or an impurity", "host": "Au", "host_structure": "fcc", "guest": "Mn", "defect": "Mn on a site of Au, paired with a vacancy of Au", "definition": "The highest point of the lowest path that was found on which the guest can travel without end in at least one direction, counted from the defect's lowest form (a form is a relaxed local minimum). As for diffusion in equilibrium, the path needn't pass through that form, though a guest that starts there has to get out of it first. Only paths on which the vacancy stays within 4.2 Å of the guest's site count, so the path has any way that the vacancy needs round the guest as well as their exchange. It leaves out the energy to form the vacancy.", "method": "Plane-wave PAW DFT in our DFT code, on the host's r²SCAN lattice, with the supercell fixed and all atoms free. Forms were relaxed from many starts and joined by climbing-image elastic bands, in r²SCAN at 420 eV, in 108 sites with 2×2×2 k-points. In all it took 7 relaxations and 7 bands in r²SCAN. r²SCAN's barrier is from single points on the deciding structures, at 520 eV with 4×4×4 k-points. The moments were free, from one start in which none was reversed. There is no zero-point, thermal, spin–orbit or added dispersion term.", "known_errors": "r²SCAN missed 10 measured activation energies of solutes in Cu and Al by 0.23 eV on average (at worst 0.56 too low). No other host was checked. The search can miss a lower form or path. A second one, with other random starts and twice the effort, moved 3 of 97 barriers by over 0.1 eV. VASP, on the same structures, came within 0.02 eV of 18 r²SCAN barriers of closed-shell defects in hosts with a gap, on average, and 0.11 at worst.", "migration_barrier_eV": {"r2SCAN": 0.66}, "r2SCAN_barrier_is_for_travel": "in all three dimensions", "highest_hop_in_which_the_guest_moves": {"top_over_the_lowest_form_eV": {"r2SCAN": 0.66}, "top_over_its_own_lower_end_in_r2SCAN_as_relaxed_eV": 0.57}, "diffusion_by_thermal_vacancies": {"about": "The activation energy is the formation energy, less the binding (positive if they attract), plus the migration barrier, all in r²SCAN.", "r2SCAN_vacancy_formation_eV": 0.46, "r2SCAN_binding_of_the_lowest_pair_eV": 0.05, "r2SCAN_activation_energy_eV": 1.06}, "directions": {"about": "These are r²SCAN's as relaxed, and those by extent count from form A. Directions and planes are in the conventional cell, and stand for their equivalents, which together may span more dimensions than one path does. All but the lowest had a lighter search, and so are upper bounds.", "r2SCAN_barriers_by_extent_of_travel_eV": {"in all three dimensions": 0.68}}, "path": {"about": "Structures and energies here are r²SCAN's as relaxed, before the final single points, and energies count from form A. A letter stands for all of a form's copies by symmetry, and a hop may be taken either way. Up to five of the lowest forms are listed, with those on the path. Other atoms than those named may lie well off their sites.", "forms": {"A": {"r2SCAN_energy_eV": 0.0, "is": "Mn on a site of Au, with a site of Au empty 4.1 Å from its own. Nearest to the guest are 12 Au at 2.86 to 2.89 Å."}, "B": {"r2SCAN_energy_eV": 0.12, "is": "Mn on a site of Au, with a site of Au empty 2.9 Å from its own. Nearest to the guest are 11 Au at 2.82 to 2.90 Å."}}, "hops": [{"hop": 1, "between": ["B", "A"], "largest_moves": "Au by 2.8 Å", "r2SCAN_energies_along_it_eV": [0.12, 0.21, 0.4, 0.51, 0.47, 0.32, 0.1, 0.0]}, {"hop": 2, "between": ["B", "B"], "largest_moves": "Mn by 2.9 Å", "r2SCAN_energies_along_it_eV": [0.12, 0.23, 0.48, 0.68, 0.66, 0.48, 0.23, 0.12], "is_the_highest": true}], "a_sequence_of_hops_that_repeats": [1, 2, 1], "at_the_highest_saddle": "Nearest to the guest are 4 Au at 2.63 Å and 4 Au at 3.06 to 3.07 Å."}, "r2SCAN_as_relaxed_by_sites_in_the_supercell_eV": {"108": 0.68}, "structures": {"about": "The cells are the host's r²SCAN ones. The atoms are those within 4.5 Å of the guest, in Å from it, as r²SCAN relaxed them. The saddle needn't lie beside the lowest form.", "space_group": "Fm-3m (225)", "conventional_cell_ang": [[4.125, 0.0, 0.0], [0.0, 4.125, 0.0], [0.0, 0.0, 4.125]], "supercell_ang": [[0.0, 0.0, 12.374], [12.374, 0.0, 0.0], [0.0, 12.374, 0.0]], "lowest_form": ["Mn 0.00 0.00 0.00", "Au -2.05 -1.99 0.00", "Au -2.05 1.99 0.00", "Au -2.05 0.00 1.99", "Au -2.05 0.00 -2.00", "Au 0.01 2.03 2.02", "Au 0.01 -2.03 -2.03", "Au 0.01 2.03 -2.03", "Au 0.01 -2.03 2.03", "Au 2.05 -2.03 0.00", "Au 2.05 0.00 2.03", "Au 2.05 2.03 0.00", "Au 2.05 0.00 -2.03", "Au 0.03 -4.14 0.00", "Au 0.03 4.14 0.00", "Au 0.03 0.00 4.14", "Au 0.03 0.00 -4.14", "Au 4.18 0.00 0.00"], "highest_saddle": ["Mn 0.00 0.00 0.00", "Au -1.03 1.03 2.19", "Au -1.03 1.03 -2.19", "Au 1.03 -1.03 2.19", "Au 1.03 -1.03 -2.19", "Au -0.92 2.92 0.00", "Au -2.93 0.91 0.00", "Au 2.93 -0.92 0.00", "Au 0.92 -2.93 0.00", "Au 1.03 3.04 -2.05", "Au 1.03 3.04 2.05", "Au 3.04 1.03 2.05", "Au 3.04 1.03 -2.05", "Au -3.04 -1.03 2.05", "Au -3.04 -1.03 -2.05", "Au -1.03 -3.04 2.05", "Au -1.03 -3.04 -2.05", "Au 3.03 3.03 0.00", "Au -3.03 -3.04 0.00", "Au 1.05 1.05 4.18", "Au 1.05 1.05 -4.18", "Au -1.05 -1.05 4.18", "Au -1.05 -1.05 -4.18"]}, "warnings_in_any_run_including_those_set_aside": {"cutoff_below_recommended": "The cutoff of 420 eV is below the recommended 500 eV."}, "run_times": ["a stretch of the search, which is many r²SCAN relaxations and elastic bands, in our DFT code, 2 runs (107 atoms): 6,307 to 7,122 s each on 32 vCPUs (Intel Xeon).", "r²SCAN single point, at the higher cutoff and on the finer mesh, in our DFT code, 4 runs (107 atoms): 956 to 1,156 s each on 32 vCPUs (AMD EPYC).", "r²SCAN relaxation and single point of a cell without the pair, in our DFT code, 2 runs (107 to 108 atoms): 552 to 667 s each on 16 vCPUs (AMD EPYC).", "r²SCAN relaxation and single point of a cell without the pair, in our DFT code (108 atoms): 1,022 s on 32 vCPUs (AMD EPYC)."]}